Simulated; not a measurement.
{"formula": "Li2PbRh2O6", "space_group": "C2/m", "property": "band gap", "method": {"name": "HSE06, without phonons or spin–orbit coupling, but for the values that name the coupling", "program": "dft", "known_error": "In our tests on 13 compounds of Ru, Rh or Os without moments, to which it gave under 2.3 eV, HSE06's gap was always wider than the measured one, by 0.35 eV on average."}, "notes": ["The change that spin–orbit coupling makes to the gap is from HSE06 made self-consistent with it.", "Coordinates of k are in the reciprocal axes of the conventional cell."], "structure": {"cell": {"a": 5.402, "b": 9.632, "c": 5.039, "beta": 101.73}, "sites": [["Li", "4g", 0, 0.2424, 0], ["Pb", "2c", 0, 0, 0.5], ["Rh", "4h", 0, 0.336, 0.5], ["O", "4i", 0.3151, 0, 0.2925], ["O", "8j", 0.2154, 0.1823, 0.7177]], "relaxed_in": "r²SCAN", "starting_structure": "a calculated one from the Alexandria database"}, "values": {"band_gap_eV": 2.23, "gap_type": "indirect", "valence_top_at": "zone-boundary point k = (0, 1, 0)", "conduction_bottom_at": "Γ", "least_direct_gap_eV": 2.68, "least_direct_gap_at": "Γ", "band_gap_with_spin_orbit_eV": 2.24, "least_direct_gap_with_spin_orbit_eV": 2.69}, "ground_state": {"method": "r²SCAN", "program": "dft", "energy_above_hull_meV_per_atom": 77, "band_gap_eV": 1.26, "band_gap_with_spin_orbit_eV": 1.26, "magnetic_order": "none"}, "run_times": {"this_property": ["HSE06 single point with band energies, 2 runs (11 atoms): 10 s (30 k-points, bands at 1 k-point) and 32 s (135 k-points, bands at 9 k-points) on 16 vCPUs (Intel Xeon).", "HSE06+SOC single point with band energies (11 atoms, 30 k-points, bands at 1 k-point): 64 s on 16 vCPUs (Intel Xeon).", "Together these used 28 vCPU-minutes."]}}